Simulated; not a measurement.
{"formula": "Hf5O2", "space_group": "C2/c", "property": "electric field gradients and quadrupole couplings", "method": {"name": "r²SCAN", "program": "dft", "known_error": "In our tests on 74 crystals, 83 quadrupole couplings of various elements lay typically 10% from the measured ones, and within 25% four times in five, though small ones can be far off."}, "notes": ["The gradients are for atoms at rest. Vzz is the tensor's principal value of largest size. A coupling is the size of eQVzz/h, for the isotope's tabulated quadrupole moment Q (Stone, IAEA, INDC(NDS)-0833, 2021). A site's number counts its element's sites in the structure's order.", "Spin–orbit coupling is left out, which can move the gradients at and beside Hf. In our tests it moved some heavy elements' by next to nothing, and Bi's in Bi₂Se₃ by over half."], "caution": "Some of these results are doubtful; see the notes after them.", "structure": {"cell": {"a": 14.016, "b": 5.618, "c": 6.007, "beta": 104.7}, "sites": [["Hf", "4e", 0, 0.0914, 0.25], ["Hf", "8f", 0.102, 0.4164, 0.9499], ["Hf", "8f", 0.1993, 0.0847, 0.6543], ["O", "8f", 0.1514, 0.2465, 0.3008]], "relaxed_in": "r²SCAN", "starting_structure": "a calculated one from the Alexandria database"}, "values": {"sites": {"Hf1": {"Vzz_1e21_V_per_m2": -5.66, "asymmetry": 0.95, "isotope": "177Hf", "quadrupole_coupling_size_MHz": 461, "highest_NQR_line_MHz": 89.2}, "Hf2": {"Vzz_1e21_V_per_m2": -6.75, "asymmetry": 0.94, "isotope": "177Hf", "quadrupole_coupling_size_MHz": 550, "highest_NQR_line_MHz": 107}, "Hf3": {"Vzz_1e21_V_per_m2": 5.04, "asymmetry": 0.7, "isotope": "177Hf", "quadrupole_coupling_size_MHz": 411, "highest_NQR_line_MHz": 83.4}, "O": {"Vzz_1e21_V_per_m2": 0.75, "asymmetry": 0.78, "Vzz_axis": "at 89° to its shortest bond (to Hf)", "isotope": "17O", "quadrupole_coupling_size_MHz": 0.467, "highest_NQR_line_MHz": 0.128}}}, "ground_state": {"method": "r²SCAN", "program": "dft", "energy_above_hull_meV_per_atom": 24, "magnetic_order": "none"}, "notes_on_the_results": {"notes": ["By Löwdin's projections, O's p orbital along the axis of Vzz holds 1.62 electrons, and the two across it 1.64 each on average. These counts move charge from anions to cations, so they compare only between sites with like neighbours, and to about 0.03 electron. In our tests an imbalance of under 0.2 electron followed the gradient poorly.", "At Hf1, Hf2 and Hf3, a coarser mesh of k-points may change the gradient by up to a quarter, or by 0.04 × 10²¹ V/m² where it is small.", "Where the asymmetry is near 1, Vzz's sign and axis say little."]}, "run_times": {"this_property": ["r²SCAN single point with electric field gradients, 2 runs (14 atoms): 27 s (420 k-points) and 47 s (880 k-points) on 16 vCPUs (AMD EPYC).", "r²SCAN single point (14 atoms, 420 k-points): 44 s on 16 vCPUs (AMD EPYC).", "Together these used 31 vCPU-minutes."]}}